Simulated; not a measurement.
{"formula": "TiAgAl2", "space_group": "P4/mmm", "property": "plasma frequency and Fermi velocity", "method": {"name": "r²SCAN", "program": "The DFT code and BoltzTraP2 26.3.1", "known_error": "In our tests on 28 metals, its plasma frequencies missed the measured ones by 13% in the median and were mostly too high, most of all in the magnets Fe and FeSn, at 1.7 and 2.6 times the measured."}, "notes": ["BoltzTraP2 interpolated the bands from 294 irreducible k-points. The sums over the Fermi surface are at 300 K, without spin–orbit coupling. The plasma frequency is Drude's, unscreened. All electrons are taken to have one mean free path λ, which isn't calculated. Correlations that make electrons heavier are left out."], "structure": {"cell": {"a": 4.086, "c": 3.821}, "sites": [["Ti", "1a", 0, 0, 0], ["Ag", "1c", 0.5, 0.5, 0], ["Al", "2e", 0, 0.5, 0.5]], "relaxed_in": "r²SCAN", "starting_structure": "a calculated one from the Alexandria database"}, "values": {"plasma_frequency_eV": 4.54, "rms_fermi_velocity_1e5_m_per_s": 5.24, "resistivity_times_mean_free_path_1e-16_ohm_m2": 13.6, "lowest_plasma_frequency_eV": 4.16, "highest_plasma_frequency_eV": 5.22, "resistivity_times_mean_free_path_along_best_axis_1e-16_ohm_m2": 9.96, "resistivity_times_mean_free_path_along_worst_axis_1e-16_ohm_m2": 16.6}, "ground_state": {"method": "r²SCAN", "program": "dft", "energy_above_hull_meV_per_atom": 53, "magnetic_order": "none"}, "notes_on_the_results": {"notes": ["The plasma frequency is 4.16 eV in the ab plane and 5.22 along c, with a root mean square of 4.54. On their own k-mesh, these sums have 0.46 states per eV and atom at the Fermi level.", "The resistivity times λ is 16.6 × 10⁻¹⁶ Ω m² in the ab plane and 9.96 along c, with a harmonic mean of 13.6."]}, "run_times": {"this_property": ["r²SCAN single point with band energies, 3 runs (4 atoms, 686 k-points): from 7 s (bands at 120 k-points) to 11 s (bands at 320 k-points) on 4 vCPUs (AMD EPYC), summing to 27 s.", "BoltzTraP2, band interpolation and Boltzmann transport, 2 runs (4 atoms, 3 bands): 6 s (120 irreducible k-points) and 7 s (294 irreducible k-points) on 4 vCPUs (AMD EPYC).", "Together these used 2.7 vCPU-minutes."]}}